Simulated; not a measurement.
{"formula": "LaIr2Sn2", "space_group": "P4/nmm", "property": "plasma frequency and Fermi velocity", "method": {"name": "r²SCAN", "program": "The DFT code and BoltzTraP2 26.3.1", "known_error": "In our tests on 28 metals, its plasma frequencies missed the measured ones by 13% in the median and were mostly too high, most of all in the magnets Fe and FeSn, at 1.7 and 2.6 times the measured."}, "notes": ["BoltzTraP2 interpolated the bands from 243 irreducible k-points. The sums over the Fermi surface are at 300 K, without spin–orbit coupling. The plasma frequency is Drude's, unscreened. All electrons are taken to have one mean free path λ, which isn't calculated. Correlations that make electrons heavier are left out."], "structure": {"origin_choice": 2, "cell": {"a": 4.484, "c": 10.897}, "sites": [["La", "2c", 0.25, 0.25, 0.2493], ["Ir", "2a", 0.75, 0.25, 0], ["Ir", "2c", 0.25, 0.25, 0.6327], ["Sn", "2b", 0.75, 0.25, 0.5], ["Sn", "2c", 0.25, 0.25, 0.8707]], "relaxed_in": "r²SCAN", "starting_structure": "a calculated one, made by putting other elements into a structure from the Materials Project or the Crystallography Open Database and relaxing it with the learned potential PET-OMat"}, "values": {"plasma_frequency_eV": 3.71, "rms_fermi_velocity_1e5_m_per_s": 4.74, "resistivity_times_mean_free_path_1e-16_ohm_m2": 17.9, "lowest_plasma_frequency_eV": 2.19, "highest_plasma_frequency_eV": 4.28, "resistivity_times_mean_free_path_along_best_axis_1e-16_ohm_m2": 13.7, "resistivity_times_mean_free_path_along_worst_axis_1e-16_ohm_m2": 46.8}, "ground_state": {"method": "r²SCAN", "program": "dft", "energy_above_hull_meV_per_atom": 0, "magnetic_order": "none"}, "notes_on_the_results": {"notes": ["The plasma frequency is 4.28 eV in the ab plane and 2.19 along c, with a root mean square of 3.71. On their own k-mesh, these sums have 0.51 states per eV and atom at the Fermi level.", "The resistivity times λ is 13.7 × 10⁻¹⁶ Ω m² in the ab plane and 46.8 along c, with a harmonic mean of 17.9."]}, "run_times": {"this_property": ["r²SCAN single point with band energies (10 atoms, 196 k-points, bands at 50 k-points): 22 s on 4 vCPUs (AMD EPYC).", "r²SCAN single point with band energies, 4 runs (10 atoms, 196 k-points): from 10 s (bands at 105 k-points) to 21 s (bands at 320 k-points) on 16 vCPUs (AMD EPYC), summing to 59 s.", "BoltzTraP2, band interpolation and Boltzmann transport, 3 runs (10 atoms, 7 bands): from 4 s (105 irreducible k-points) to 5 s (50 irreducible k-points) on 4 vCPUs (Intel Xeon), summing to 13 s.", "Together these used 18 vCPU-minutes."]}}